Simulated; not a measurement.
{"formula": "Sr3Ni2Rh7", "space_group": "R-3m", "property": "electric field gradients and quadrupole couplings", "method": {"name": "r²SCAN", "program": "dft", "known_error": "In our tests on 74 crystals, none a known magnet or with a U, 83 quadrupole couplings lay typically 10% from the measured ones, but small ones can be far off, and in four salts with nearly degenerate d orbitals Fe's Mössbauer splittings were mostly 1.6 to 3 times too large."}, "notes": ["The gradients are those of the magnetic state, whose order, uneven filling of the orbitals or slight distortion can give a site a gradient or an asymmetry that the structure's symmetry forbids.", "The remaining notes are on the crystal's structure and ground state.", "r²SCAN can give a metal moments that are too large, or that the real one lacks, and can choose the wrong order."], "caution": "Some of these results are doubtful; see the notes after them.", "structure": {"cell": {"a": 5.372, "c": 25.373}, "sites": [["Sr", "3a", 0, 0, 0], ["Sr", "6c", 0, 0, 0.1402], ["Ni", "6c", 0, 0, 0.333], ["Rh", "3b", 0, 0, 0.5], ["Rh", "18h", 0.1654, 0.8346, 0.4108]], "relaxed_in": "r²SCAN", "starting_structure": "a calculated one from the Alexandria database"}, "values": {"sites": null}, "ground_state": {"method": "r²SCAN", "program": "dft", "energy_above_hull_meV_per_atom": 23, "magnetic_order": "antiferromagnetic"}, "notes_on_the_results": {"notes": ["The gradients are for atoms at rest. Vzz is the tensor's principal value of largest size, in 10²¹ V/m², and η its asymmetry. C_Q is the size of eQVzz/h, for ⁶¹Ni, which has spin 3/2 and Q = +162 mb (Stone, IAEA, INDC(NDS)-0833, 2021). A site's number counts its element's sites in the structure's order. None is given as a value, since a gradient at Ni didn't settle.", "The gradient at Ni didn't settle, since its Vzz of about −0.36 changes by 0.17 on a coarser mesh of k-points.", "Vzz at other sites: Sr1 +5.21, Sr2 +0.47, Rh1 −1.96, Rh2 +3.20.", "At another element's site that isn't called unsure, a coarser mesh of k-points may change the gradient by up to a quarter, or by 0.04 × 10²¹ V/m² where it is small."]}, "run_times": {"this_property": ["r²SCAN single point with electric field gradients, 2 runs (12 atoms, spin-polarised): 91 s (500 k-points) and 98 s (864 k-points) on 16 vCPUs (AMD EPYC)."]}}